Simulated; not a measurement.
{"series": "Loss of Cl from MCl2(NH2) as a radical, in the gas", "what_changes": "the central atom, M", "about": "These values are gathered from the members' own records, and the series may have further members that aren't given here. A pair of members is compared in the methods that have both. The methods disagree on it if two put it in opposite orders, each by more than any stated margin, and it's otherwise too close to tell if one is within that margin. Signs are counted likewise. A percentage is null where the mean size is within the margin. Agreement between methods doesn't show that they're right.", "quantities": [{"quantity": "the reaction's enthalpy at 298 K, in kJ/mol", "methods_and_checks": ["Single points, in Gaussian bases, on PBE0-D3(BJ) structures, with shared vibrational and spin–orbit terms. CCSD(T) is in a triple-zeta basis, with MP2's correction to quadruple zeta. A member may never have been made. The check that follows covers only the members that are marked as within it. On 36 measured main-group bond enthalpies (nearly all to H, halogens or alkyls, and none of them to Ga or In), ωB97M-V is off by a mean of 10 kJ/mol (3.1%), and passes the marks that were set beforehand."], "members": [{"member": "BCl2(NH2)", "ωB97M-V": 513.3, "PBE0-D3(BJ)": 497.3, "r²SCAN-D4": 490.5, "ωB97M(2)": 506.9, "CCSD(T)": 498.5}, {"member": "AlCl2(NH2)", "ωB97M-V": 504.7, "PBE0-D3(BJ)": 482.8, "r²SCAN-D4": 487.2, "ωB97M(2)": 493.4, "CCSD(T)": 492.2}, {"member": "GaCl2(NH2)", "ωB97M-V": 422.9, "PBE0-D3(BJ)": 417.4, "r²SCAN-D4": 417.0, "ωB97M(2)": 424.2, "CCSD(T)": 423.3}, {"member": "InCl2(NH2)", "ωB97M-V": 380.3, "PBE0-D3(BJ)": 369.7, "r²SCAN-D4": 367.7, "ωB97M(2)": 377.7, "CCSD(T)": 370.9}], "agreement": {"margin": 4.0, "all methods": {"on_each_member's_sign": {"agree": 4, "disagree": 0}, "on_each_pair's_order": {"agree": 5, "disagree": 0, "too_close_to_tell": 1}}, "PBE0-D3(BJ) against ωB97M-V": {"on_each_member's_sign": {"agree": 4, "disagree": 0}, "on_each_pair's_order": {"agree": 6, "disagree": 0}, "mean_difference": -13.5, "mean_absolute_difference_as_percent_of_the_mean_size": 3.0, "mean_absolute_difference_in_changes_between_members_as_percent_of_their_mean_size": 11.4}, "r²SCAN-D4 against ωB97M-V": {"on_each_member's_sign": {"agree": 4, "disagree": 0}, "on_each_pair's_order": {"agree": 5, "disagree": 0, "too_close_to_tell": 1}, "mean_difference": -14.7, "mean_absolute_difference_as_percent_of_the_mean_size": 3.2, "mean_absolute_difference_in_changes_between_members_as_percent_of_their_mean_size": 11.6}, "ωB97M(2) against ωB97M-V": {"on_each_member's_sign": {"agree": 4, "disagree": 0}, "on_each_pair's_order": {"agree": 6, "disagree": 0}, "mean_difference": -4.75, "mean_absolute_difference_as_percent_of_the_mean_size": 1.2, "mean_absolute_difference_in_changes_between_members_as_percent_of_their_mean_size": 8.7}, "CCSD(T) against ωB97M-V": {"on_each_member's_sign": {"agree": 4, "disagree": 0}, "on_each_pair's_order": {"agree": 6, "disagree": 0}, "mean_difference": -9.07, "mean_absolute_difference_as_percent_of_the_mean_size": 2.0, "mean_absolute_difference_in_changes_between_members_as_percent_of_their_mean_size": 10.1}}}, {"quantity": "the length of the bond that breaks, in Å", "methods_and_checks": ["Relaxed in PBE0-D3(BJ), in the DFT code. On 33 measured gas-phase bond lengths, PBE0-D3(BJ) is off by a mean of 0.009 Å (0.5%), and passes the marks that were set beforehand."], "members": [{"member": "BCl2(NH2)", "PBE0-D3(BJ)": 1.761}, {"member": "AlCl2(NH2)", "PBE0-D3(BJ)": 2.081}, {"member": "GaCl2(NH2)", "PBE0-D3(BJ)": 2.115}, {"member": "InCl2(NH2)", "PBE0-D3(BJ)": 2.31}]}]}